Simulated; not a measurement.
{"formula": "SrCuSb", "space_group": "I4_1md", "property": "Bader charges", "method": {"name": "r²SCAN+rVV10, with Bader's analysis of the density", "program": "our DFT code", "known_error": "In our tests on over 100 crystals, our DFT code's and VASP's mean charges of an element differed by 0.01 e in the median, and by about 0.3 e at most, in perchlorates, where our DFT code's match a calculation with all the electrons."}, "notes": ["A Bader charge is not an oxidation state: in a salt it's usually smaller, and in an alloy it also counts how the atoms share the space.", "Our own script averages the atoms' charges, and gives any maximum of the density on a bond between two like atoms of a non-metal or metalloid to those atoms.", "Electrons between the atoms, as in an electride, count as an atom's unless the density has a maximum there.", "The values leave out spin–orbit coupling."], "caution": "The crystal's structure or ground state is in some doubt; see the notes after the results.", "values": {"mean_charges_e": {"Sr": 1.41, "Cu": -0.3, "Sb": -1.11}, "mean_basin_volumes_Å3": {"Sr": 20.0, "Cu": 21.0, "Sb": 36.6}}, "structure": {"cell": {"a": 4.479, "c": 15.462}, "sites": [["Sr", "4a", 0, 0, 0], ["Cu", "4a", 0, 0, 0.416], ["Sb", "4a", 0, 0, 0.5832]], "relaxed_in": "r²SCAN+rVV10", "starting_structure": "a calculated one from the Alexandria database"}, "ground_state": {"method": "r²SCAN+rVV10", "program": "our DFT code", "energy_above_hull_meV_per_atom": 59, "magnetic_order": "none"}, "notes_on_the_results": {"notes": ["The remaining notes are on the crystal's structure and ground state.", "The crystal lies 59 meV per atom above another structure of this formula, one from the Materials Project in space group P6_3/mmc.", "The ground state's bands, in r²SCAN+rVV10, touch or overlap only slightly, and that functional can close a real gap."]}, "run_times": {"this_property": ["Our DFT code, r²SCAN+rVV10 single point with Bader charges (6 atoms, 576 k-points): 21 s on 4 vCPUs (AMD EPYC)."]}}